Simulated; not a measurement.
{"formula": "Y2O2Te", "space_group": "I4/mmm", "property": "band gap", "method": {"name": "HSE06, without phonons or spin–orbit coupling, but for the values that name the coupling", "program": "dft", "known_error": "In our tests on 150 semiconductors to which it gave 1 to 4 eV, HSE06 missed the measured gap by 0.3 eV on average, and was up to about 1 eV too narrow in ionic ones."}, "notes": ["HSE06's band edges were sought on its k-mesh, at points where the ground state's bands lie at or near their edges, and where its own levels pointed to a narrower gap. So a place that symmetry doesn't fix is usually taken from those bands, and is only rough.", "The change that spin–orbit coupling makes to the gap is from HSE06 made self-consistent with it.", "Coordinates of k are in the reciprocal axes of the conventional cell."], "structure": {"cell": {"a": 3.924, "c": 12.464}, "sites": [["Y", "4e", 0, 0, 0.3367], ["O", "4d", 0, 0.5, 0.25], ["Te", "2a", 0, 0, 0]], "relaxed_in": "r²SCAN", "starting_structure": "a calculated one from the Materials Project"}, "values": {"band_gap_eV": 1.65, "gap_type": "indirect", "valence_top_at": "near k = (0.43, 0, 0)", "conduction_bottom_at": "zone-boundary point k = (0.5, 0.5, 0)", "least_direct_gap_eV": 3.03, "least_direct_gap_at": "zone-boundary point k = (0, 0, 1)", "band_gap_with_spin_orbit_eV": 1.63, "least_direct_gap_with_spin_orbit_eV": 2.76}, "ground_state": {"method": "r²SCAN", "program": "dft", "energy_above_hull_meV_per_atom": 0, "band_gap_eV": 1.44, "band_gap_with_spin_orbit_eV": 1.42, "magnetic_order": "none"}, "run_times": {"this_property": ["HSE06 single point with band energies, 2 runs (5 atoms): 7 s (75 k-points, bands at 3 k-points) and 9 s (147 k-points, bands at 5 k-points) on 16 vCPUs (AMD EPYC).", "HSE06+SOC single point with band energies (5 atoms, 75 k-points, bands at 3 k-points): 48 s on 16 vCPUs (Intel Xeon).", "Together these used 17 vCPU-minutes."]}}